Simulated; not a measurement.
{"formula": "SrBiS2F", "space_group": "P4/nmm", "property": "infrared spectrum", "method": {"name": "r²SCAN+rVV10, from the harmonic vibrations at Γ and the Born charges, with the response to a field in r²SCAN", "program": "dft", "known_error": "In our tests of r²SCAN on 200 measured infrared and Raman lines of 41 crystals, half of the frequencies were within 1.6% and nine in ten within 7%, soft ones worst, but no intensity was compared with a measurement."}, "notes": ["By symmetry, the optical modes are 4A1g + B1g + 5Eg, seen in Raman spectra alone; and 4A2u + 4Eu, seen in infrared spectra alone.", "The lines are at their harmonic, transverse frequencies, and a negative one is imaginary. Stability away from Γ wasn't calculated. Only some are described one by one, mostly the strongest. Intensities are areas, averaged over directions and for a mole of the formula as it's written. A relative one has the largest as 100, and is null where symmetry forbids the line. Brackets give the direction of the field that is absorbed. Only the main shares of the kinetic energy are given. A line with no motion named may still stretch bonds.", "The remaining notes are on the crystal's structure and ground state.", "The ground state's two gaps alone don't show whether spin–orbit coupling has inverted the bands.", "Without spin–orbit coupling, the gap in r²SCAN+rVV10 of a compound of Pb, Bi or Po can be far wider than the real one, as it is in PbTe and Bi₂Te₃.", "With spin–orbit coupling a gap in r²SCAN+rVV10 is usually too narrow, unless the bands are inverted, so it needn't be nearer the real one than the gap without."], "caution": "Some of these results are doubtful; see the notes after them.", "values": {"infrared_active_lines": 8, "strongest_line_cm-1": null, "as_calculated_for_the_unstable_structure": {"strongest_line_cm-1": null, "its_intensity_km_per_mol": null, "total_intensity_km_per_mol": 4308, "highest_polar_longitudinal_frequency_cm-1": 389, "lines": [{"frequency_cm-1": -70, "symmetry": "Eu (⊥ c)", "relative_intensity": 100, "raman_active": false, "kinetic_energy": "S 83%, Bi 16%", "motion": "stretches Bi–S"}, {"frequency_cm-1": -64, "symmetry": "Eg", "relative_intensity": null, "raman_active": true, "kinetic_energy": "S 73%, Bi 27%", "motion": "stretches Bi–S"}, {"frequency_cm-1": 142, "symmetry": "A2u (∥ c)", "relative_intensity": 3, "raman_active": false, "kinetic_energy": "S 62%, Bi 26%"}, {"frequency_cm-1": 176, "symmetry": "Eu (⊥ c)", "relative_intensity": 3, "raman_active": false, "kinetic_energy": "S 83%"}, {"frequency_cm-1": 235, "symmetry": "Eu (⊥ c)", "relative_intensity": 10, "raman_active": false, "kinetic_energy": "F 79%, Sr 20%", "motion": "stretches Sr–F"}, {"frequency_cm-1": 283, "symmetry": "A2u (∥ c)", "relative_intensity": 20, "raman_active": false, "kinetic_energy": "F 44%, S 43%", "motion": "stretches Sr–F"}, {"frequency_cm-1": 381, "symmetry": "A2u (∥ c)", "relative_intensity": 0, "raman_active": false, "kinetic_energy": "S 52%, F 38%", "motion": "stretches Bi–S and Sr–F"}], "all_absorbing_lines_cm-1": [-70, 47, 75, 142, 176, 235, 283, 381], "their_relative_intensities": [100, 1, 2, 3, 3, 10, 20, 0]}}, "structure": {"origin_choice": 2, "cell": {"a": 4.03, "c": 13.905}, "sites": [["Sr", "2c", 0.25, 0.25, 0.1031], ["Bi", "2c", 0.25, 0.25, 0.6315], ["S", "2c", 0.25, 0.25, 0.3892], ["S", "2c", 0.25, 0.25, 0.81], ["F", "2a", 0.75, 0.25, 0]], "relaxed_in": "r²SCAN+rVV10", "starting_structure": "a measured one from the Crystallography Open Database"}, "ground_state": {"method": "r²SCAN+rVV10", "program": "dft", "energy_above_hull_meV_per_atom": 0, "magnetic_order": "none"}, "notes_on_the_results": {"notes": ["The mode at 70i cm⁻¹ would give the strongest line if its frequency were real. No line or strength counts as a value, since the structure is unstable.", "The Born charges, as means over directions and each element's atoms, are 2.88 for Sr, 5.39 for Bi, −3.27 for S and −1.74 for F.", "An imaginary frequency means that in r²SCAN+rVV10 the crystal would distort along that vibration. Moving the atoms along the vibration at 70i cm⁻¹ would lower the space group to Aem2 or Pmn2_1, or further, depending on how its components are combined.", "Spin–orbit coupling more than halves the gap in r²SCAN+rVV10, so these values, which leave it out, may be far off."]}, "run_times": {"this_property": ["r²SCAN+rVV10 finite-difference Γ-point phonons with their ground state (10 atoms, 128 k-points): 6.9 min on 16 vCPUs (AMD EPYC).", "r²SCAN DFPT permittivity and Born charges with their ground state (10 atoms, 128 k-points, 672-point k-mesh for the field's response in a reduced basis): 2.8 min on 16 vCPUs (AMD EPYC).", "Together these used 2.6 vCPU-hours."]}}